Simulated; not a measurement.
{"formula": "La2Au3ZnGe4", "space_group": "P-4m2", "property": "plasma frequency and Fermi velocity", "method": {"name": "r²SCAN", "program": "The DFT code and BoltzTraP2 26.3.1", "known_error": "In our tests on 28 metals, its plasma frequencies missed the measured ones by 13% in the median and were mostly too high, most of all in the magnets Fe and FeSn, at 1.7 and 2.6 times the measured."}, "notes": ["BoltzTraP2 interpolated the bands from 4158 irreducible k-points. The sums over the Fermi surface are at 300 K, without spin–orbit coupling. The plasma frequency is Drude's, unscreened. All electrons are taken to have one mean free path λ, which isn't calculated. Correlations that make electrons heavier are left out."], "values": {"plasma_frequency_eV": 3.92, "rms_fermi_velocity_1e5_m_per_s": 7.01, "resistivity_times_mean_free_path_1e-16_ohm_m2": 23.9, "lowest_plasma_frequency_eV": 2.94, "highest_plasma_frequency_eV": 4.32, "resistivity_times_mean_free_path_along_best_axis_1e-16_ohm_m2": 20.1, "resistivity_times_mean_free_path_along_worst_axis_1e-16_ohm_m2": 38.8}, "structure": {"cell": {"a": 4.441, "c": 10.532}, "sites": [["La", "2g", 0, 0.5, 0.2465], ["Au", "1a", 0, 0, 0], ["Au", "2g", 0, 0.5, 0.6298], ["Zn", "1b", 0.5, 0.5, 0], ["Ge", "1c", 0.5, 0.5, 0.5], ["Ge", "1d", 0, 0, 0.5], ["Ge", "2g", 0, 0.5, 0.8688]], "relaxed_in": "r²SCAN", "starting_structure": "a calculated one from the Alexandria database"}, "ground_state": {"method": "r²SCAN", "program": "dft", "energy_above_hull_meV_per_atom": 9, "magnetic_order": "none"}, "notes_on_the_results": {"notes": ["The plasma frequency is 4.32 eV in the ab plane and 2.94 along c, with a root mean square of 3.92. On their own k-mesh, these sums have 0.25 states per eV and atom at the Fermi level.", "The resistivity times λ is 20.1 × 10⁻¹⁶ Ω m² in the ab plane and 38.8 along c, with a harmonic mean of 23.9."]}, "run_times": {"this_property": ["r²SCAN single point with band energies (10 atoms, 256 k-points, bands at 50 k-points): 34 s on 4 vCPUs (AMD EPYC).", "r²SCAN single point with band energies, 13 runs (10 atoms, 256 k-points): from 17 s (bands at 105 k-points) to 68 s (bands at 1,386 k-points) on 16 vCPUs (AMD EPYC), summing to 8.6 min.", "BoltzTraP2, band interpolation and Boltzmann transport, 5 runs (10 atoms): from 4 s (5 bands, 50 irreducible k-points) to 25 s (6 bands, 1,560 irreducible k-points) on 4 vCPUs (AMD EPYC), summing to 50 s.", "BoltzTraP2, band interpolation and Boltzmann transport (10 atoms, 6 bands, 4,158 irreducible k-points): 78 s on 32 vCPUs (Intel Xeon).", "Together these used 3.1 vCPU-hours."]}}